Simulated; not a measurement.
{"formula": "Cu2BeSiSe4", "space_group": "I-42m", "property": "point defect", "of": {"defect": "P on Si's site"}, "method": {"name": "HSE06 supercell at one k-point, with the atoms held where r²SCAN left them after a search in PBEsol, and corrected for its size", "program": "VASP 6.6.1, with our DFT code for the band gap and the permittivities, and pydefect 0.10.1 for the correction"}, "notes": ["Charges from +1 to −1 were calculated, in a supercell of 48 atoms whose images lie 10.1 Å apart. There, at one mean-value k-point, away from Γ, VASP relaxed eleven defect structures with PBEsol, and then, with r²SCAN, the best at each charge that the defect held. A relaxation stops, often at its first step in the second functional, once it is predicted to gain under 4 meV more in the first or 8 meV in the second, and that gain is counted. One that runs out of steps may have up to 50 meV left. The size correction (after Kumagai and Oba) uses a static permittivity of 9.5 to 10.0 by axis.", "Only the nearest neighbours are listed, so longer bonds may be left out.", "The remaining notes are on the crystal's structure and ground state.", "Another structure of this formula, one from our own calculations in space group I-4, lies 34 meV per atom below the crystal.", "r²SCAN puts Cu's and Ag's filled d levels too high, so such a compound's gap is typically 0.6 to 1.1 eV too narrow, and can close."], "structure": {"cell": {"a": 5.312, "c": 11.176}, "sites": [["Cu", "4d", 0, 0.5, 0.25], ["Be", "2a", 0, 0, 0], ["Si", "2b", 0, 0, 0.5], ["Se", "8i", 0.247, 0.247, 0.1187]], "relaxed_in": "r²SCAN", "starting_structure": "a calculated one, made by putting other elements into a structure from the Materials Project or the Crystallography Open Database and relaxing it with the learned potential PET-OMat"}, "values": {"host_band_gap_eV": 1.7, "stable_charges": [1, 0, -1], "transition_levels": [{"charges": "+1/0", "above_valence_band_eV": 0.61, "below_conduction_band_eV": 1.09}, {"charges": "0/-1", "above_valence_band_eV": 0.91, "below_conduction_band_eV": 0.79}]}, "ground_state": {"method": "r²SCAN", "program": "our DFT code", "energy_above_hull_meV_per_atom": 37, "magnetic_order": "none"}, "notes_on_the_results": {"notes": ["VASP then ran HSE06 on three of the defect's structures and on the perfect cell, with the atoms held. Those are the states that were stable in r²SCAN or might become so, and the hybrid hasn't tested any other charge. The valence-band top is the perfect cell's highest level, moved by r²SCAN's step from its k-point to the true top, and the gap of 1.7 eV is HSE06's by our DFT code.", "As the Fermi level rises through the gap, the defect's charge goes from +1 to 0, then −1. (+1/0) lies 0.61 eV above the valence-band top and 1.09 eV below the conduction-band bottom. (0/−1) lies 0.91 eV above the valence-band top and 0.79 eV below the conduction-band bottom.", "Counting from the valence-band top, the study from r²SCAN's energies, in the same gap, has (+1/0) at 0.62 eV; (0/−1) at 0.97 eV.", "At a charge of +1, it has 4 Se at 2.32 Å, where Si had 4 Se at 2.32 Å. At a charge of 0, with one unpaired electron and 73% of the atoms' spin on four Se and one P, it has 4 Se at 2.41 Å, where Si had 4 Se at 2.32 Å. At a charge of −1, it has 4 Se at 2.45 to 2.56 Å, where Si had 4 Se at 2.32 Å."], "on_the_method": {"known_error": "Twenty donors' levels were 0.13 eV from measured ones on average, but the eight deeper than 0.1 eV were 0.3 off and the worst 1.2."}}, "run_times": {"this_property": ["Our DFT code, r²SCAN single point (8 atoms, 75 k-points): 9 s on 4 vCPUs (AMD EPYC).", "Our DFT code, HSE06 single point with band energies (8 atoms, 5×5×5 k-mesh, bands at 5 k-points): 1.8 min on 16 vCPUs (AMD EPYC).", "Our DFT code, r²SCAN single point with band energies (8 atoms, 147 k-points, bands at 4 k-points): 9 s on 4 vCPUs (AMD EPYC).", "Our DFT code, r²SCAN DFPT Γ-point phonons, permittivity and Born charges with their ground state (8 atoms, 147 k-points, 9×9×9 k-mesh for the density and further k-points of its own for the field's response): 55 s on 16 vCPUs (AMD EPYC).", "pydefect, finite-size charge corrections, 12 runs: 2 to 3 s each on 4 vCPUs, summing to 25 s.", "Its runs, timed or not, include those on the perfect crystal, and the semilocal search for the defect's structures."]}}